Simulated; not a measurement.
{"formula": "BaZn2(PO4)2", "space_group": "P2_1/c", "property": "point defect", "of": {"defect": "Al on Zn's site", "site": ["Zn", "4e", 0.085, 0.6814, 0.0586]}, "method": {"name": "HSE06 supercell at one k-point, with the atoms held where r²SCAN left them after a search in PBEsol, and corrected for its size", "program": "VASP 6.6.1, with our DFT code for the band gap and the permittivities, and pydefect 0.10.1 for the correction", "known_error": "Twenty donors' levels were 0.13 eV from measured ones on average, but the eight deeper than 0.1 eV were 0.3 off and the worst 1.2."}, "notes": ["Only the nearest neighbours are listed, so longer bonds may be left out.", "The remaining notes are on the crystal's structure and ground state.", "The gap in r²SCAN is typically 20 to 30% too narrow, by our tests."], "caution": "Some of these results are doubtful; see the notes after them.", "structure": {"cell": {"a": 8.594, "b": 9.773, "c": 9.141, "beta": 91.41}, "sites": [["Ba", "4e", 0.2466, 0.0843, 0.1041], ["Zn", "4e", 0.085, 0.6814, 0.0586], ["Zn", "4e", 0.4271, 0.0745, 0.7102], ["P", "4e", 0.0578, 0.0888, 0.742], ["P", "4e", 0.4528, 0.7029, 0.0734], ["O", "4e", 0.0058, 0.0513, 0.3076], ["O", "4e", 0.045, 0.6328, 0.6294], ["O", "4e", 0.0521, 0.1921, 0.6159], ["O", "4e", 0.226, 0.0799, 0.8042], ["O", "4e", 0.297, 0.6528, 0.0096], ["O", "4e", 0.4216, 0.1933, 0.5443], ["O", "4e", 0.4446, 0.6462, 0.6237], ["O", "4e", 0.4947, 0.1111, 0.2962]], "relaxed_in": "r²SCAN", "starting_structure": "a measured one from the Crystallography Open Database"}, "values": {"host_band_gap_eV": 6.11, "stable_charges": null, "transition_levels": [{"charges": "+1/-1", "above_valence_band_eV": null, "below_conduction_band_eV": null}]}, "ground_state": {"method": "r²SCAN", "program": "our DFT code", "energy_above_hull_meV_per_atom": 0, "magnetic_order": "none"}, "notes_on_the_results": {"notes": ["Charges from +1 to −1 were calculated, in a supercell of 104 atoms whose images lie 12.4 Å apart. There, at one mean-value k-point, away from Γ, VASP relaxed 13 defect structures with PBEsol, and then, with r²SCAN, the best at each charge that the defect held. A relaxation stops, often at its first step in the second functional, once it is predicted to gain under 4 meV more in the first or 8 meV in the second, and that gain is counted. One that runs out of steps may have up to 50 meV left. The size correction (after Kumagai and Oba) uses a static permittivity of 6.7 to 7.2 by axis. Of two sites it is on the one that is lowest at a charge of +1, by 0.03 eV in PBEsol. Its other charges were started only there, and on another site its levels may differ.", "VASP then ran HSE06 on three of the defect's structures and on the perfect cell, with the atoms held. Those are the states that were stable in r²SCAN or might become so, and the hybrid hasn't tested any other charge. The valence-band top is the perfect cell's highest level, moved by r²SCAN's step from its k-point to the true top, and the gap of 6.1 eV is HSE06's by our DFT code.", "As the Fermi level rises through the gap, the defect's charge seems to go from +1 to −1. (+1/−1) isn't settled: at a charge of 0, the study in r²SCAN, with self-interaction taken out, traps its electron, and the hybrid binds it less than that study does, and by under 0.6 eV if at all, on a structure from that study. Whatever that state's energy, the charges +1 and −1 cross 5.55 eV above the valence-band top and 0.56 eV below the conduction-band bottom, so the donor level is at least that deep. The charge of −1 may not be stable at all, since the state at a charge of 0 may lie lower.", "Counting from the valence-band top, the study from r²SCAN's energies, in the same gap, has (+1/0) at 5.31 eV; (0/−1) unsettled at 5.55 eV. That study's energy at a charge of 0 isn't plain r²SCAN's, whose self-interaction tends to spread a carrier. The trapped electron's energy is taken from its orbital, as calculated in the same structure without that carrier. Not all of that study's levels are settled.", "At a charge of +1, it has 4 O at 1.73 to 1.76 Å, where Zn had 4 O at 1.91 to 1.96 Å. At a charge of −1, it has 4 O at 1.82 to 1.95 Å, where Zn had 4 O at 1.91 to 1.96 Å, and lies 0.3 Å off the site, and one Zn atom has moved 1.7 Å towards the defect's site.", "With self-interaction taken out, the study in r²SCAN traps an electron 0.80 eV from the conduction-band bottom, at a charge of 0. Methods can differ by half an eV or more on such a carrier, even on one structure.", "These further numbers aren't settled. A state at a charge of 0 isn't counted, since a carrier is bound less than in r²SCAN with its self-interaction taken out. If it is counted, then by HSE06's own states, at +1, 0 and −1, (+1/0) lies 0.06 eV inside the conduction band.", "HSE06 often makes so wide a gap too narrow, by a few tenths of an eV or, in the widest, by over 2 eV, so levels may lie further from one edge or both than is given, and one just inside the true gap may be missed."]}, "run_times": {"this_property": ["Our DFT code, r²SCAN single point (52 atoms, 16 k-points): 14 s on 16 vCPUs (AMD EPYC).", "Our DFT code, HSE06 single point (52 atoms, 8 k-points): 2.9 min on 32 vCPUs (AMD EPYC).", "Our DFT code, r²SCAN single point with band energies (52 atoms, 36 k-points, bands at 4 k-points): 22 s on 16 vCPUs (AMD EPYC).", "Our DFT code, r²SCAN DFPT Γ-point phonons, permittivity and Born charges with their ground state (52 atoms, 16 k-points, further k-points of its own for the field's response): 4.6 min on 16 vCPUs (AMD EPYC).", "pydefect, finite-size charge corrections, 21 runs: 2 to 3 s each on 4 vCPUs (AMD EPYC), summing to 50 s.", "Its runs, timed or not, include those on the perfect crystal, and the semilocal search for the defect's structures."]}}